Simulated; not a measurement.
{"formula": "Zr2Pd4In3", "space_group": "P-3m1", "property": "orbital make-up of the electronic states", "method": {"name": "r²SCAN, with Löwdin's projections of the states", "program": "our DFT code", "known_error": "In our tests on 61 crystals, our DFT code and VASP agreed within 0.05 eV on a centre and 1 point on a share nine times in ten, but another choice of orbitals often changes a share by 10 to 60% of itself, and typically moves a centre by 0.1 eV, or by 0.3 for an early metal's d and 0.7 for a metal's p."}, "notes": ["Our DFT code projects the states on free atoms' orbitals, made orthogonal by Löwdin's method, and our own script averages over energy, so counts and shares are approximate.", "A shell's centre is the mean energy of the middle 80% of its filled states, over all its element's atoms, and its marks are the means around their 10% and 90% points. Its count includes its share of the bonds, so a formally empty shell has one too.", "Energies are from the Fermi level, and states are counted down to −12 eV, or −17 for Zr 4d, In 5s and In 5p. A shell may have gaps between its marks, so its centre is a mean and needn't be a level. Weight in a distant band can pull a mark far out, and the centre too.", "Densities of states are of both spins, and are converged to about 5%, except beside narrow peaks and in dips. Those at the Fermi level are averaged over about 0.1 eV, so beside a steep edge they take in its tail.", "The rest of the states lies in shells that aren't named, such as most elements' outer s, or in no orbital, as between the atoms. Most metals' empty p shells aren't projected on, so their neighbours' counts and shares take in part of that weight.", "These states are calculated without spin–orbit coupling, which would split In 5p."], "structure": {"cell": {"a": 4.672, "c": 8.775}, "sites": [["Zr", "2d", "1/3", "2/3", 0.2159], ["Pd", "2c", 0, 0, 0.3417], ["Pd", "2d", "1/3", "2/3", 0.9045], ["In", "1a", 0, 0, 0], ["In", "2d", "1/3", "2/3", 0.5849]], "relaxed_in": "r²SCAN", "starting_structure": "a calculated one from the Alexandria database"}, "values": {"filled_shells": {"Zr 4d": {"electrons_per_atom": 2.9, "centre_eV": -2.61, "lower_mark_eV": -5.6, "upper_mark_eV": -0.3}, "Pd 4d": {"electrons_per_atom": 9.3, "centre_eV": -3.52, "lower_mark_eV": -4.7, "upper_mark_eV": -2.0}, "In 5s": {"electrons_per_atom": 1.1, "centre_eV": -6.43, "lower_mark_eV": -8.5, "upper_mark_eV": -2.0}, "In 5p": {"electrons_per_atom": 2.3, "centre_eV": -3.28, "lower_mark_eV": -6.4, "upper_mark_eV": -0.6}}, "states_at_the_fermi_level_per_eV_per_atom": 0.47, "mean_states_per_eV_per_atom_in_ranges_from_the_fermi_level": {"−1.5 to 0 eV": 0.5, "−0.3 to 0 eV": 0.49, "0 to 0.3 eV": 0.56, "0 to 1.5 eV": 0.57}, "shares_at_the_fermi_level_percent": {"Zr 4d": 46, "Pd 4d": 25, "In 5p": 18, "In 5s": 3, "the rest": 9}, "states_at_the_fermi_level_per_eV_per_atom_of_its_element": {"Zr 4d": 0.97, "Pd 4d": 0.26, "In 5s": 0.038, "In 5p": 0.25}}, "ground_state": {"method": "r²SCAN", "program": "our DFT code", "energy_above_hull_meV_per_atom": 85, "magnetic_order": "none"}, "notes_on_the_results": {"notes": ["Within 1.5 eV of the Fermi level the density of states, per eV and atom and averaged over about 0.1 eV, is highest (0.99) at the upper end of that range. Within 1.5 eV of the Fermi level it is lowest (0.37) at −1.30 eV."]}, "run_times": {"this_property": ["Our DFT code, r²SCAN single point with density of states (9 atoms, 324 k-points, 2,048-point k-mesh for the density of states): 30 s on 16 vCPUs (Intel Xeon)."]}}